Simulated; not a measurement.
{"formula": "C12H18MoN4O4", "space_group": "Cc", "property": "relaxed structure and formation energy", "method": {"name": "r²SCAN+rVV10", "program": "dft", "known_error": "On molecular and organic crystals with hydrogen in our tests, none with a Hubbard U, it put 14 formation energies 0.1 eV per atom below their measured enthalpies, and made volumes 5% too small, on average. Its competing phases and elements may have used any of our builds. Put on one zero, their energies agreed within 0.13 meV per atom in nine of ten, but about one magnetic run in fifty ended in another state."}, "notes": ["The hull is built from a list of measured and predicted phases of these elements, in the same method. Most of those were relaxed by a learned potential and then loosely by DFT, which in a few left the potential's cell as it was.", "In our tests the cohesive energies of 22 transition metals missed by 0.4 eV per atom on average, and a compound carries its elements' errors in proportion.", "The formation energy leaves out zero-point energy, which matters with so much hydrogen.", "The cohesive energy is relative to free atoms, and not to free molecules.", "An organic compound can lie far above the hull and still keep, since its bonds change only over high barriers.", "The groups are judged by their atoms' distances, and leave out bonds to metals.", "A label such as N1 counts that element's sites, in the structure's order.", "The formation energy is relative to N₂ molecules, H₂ molecules, bcc Mo, graphite and O₂ molecules.", "Our list of phases has no other structure of this formula, so none was compared.", "In a crystal of molecules, the gap in r²SCAN+rVV10 was typically 35 to 45% narrower than by G₀W₀ in our tests."], "values": {"formation_energy_eV_per_atom": -0.314, "energy_above_hull_meV_per_atom": 192, "cohesive_energy_eV_per_atom": 4.7, "band_gap_eV": 3.74, "gap_is_direct": true, "least_direct_gap_eV": 3.74, "density_g_per_cm3": 1.72, "volume_Å3_per_atom": 9.34, "magnetic_order": "none", "covalent_groups_of_non_metals_per_formula_unit": {"C6H9N2O": 2}, "dimensions_of_bonding": 0, "is_polar": true, "nearest_neighbours_Å": {"H–C": 1.08, "N–C": 1.33, "N–N": 1.34, "C–O": 1.4, "Mo–O": 1.71}, "neighbours": {"N1 and N4": "1 C at 1.33 to 1.34 Å, 1 N at 1.34 Å (C–N–N 106°) and 1 Mo at 2.32 to 2.34 Å", "N2 and N3": "1 N at 1.34 Å and 2 C at 1.34 to 1.49 Å", "H1, H2, H3, H4, H5, H6, H7, H8, H9, H10, H11, H12, H13, H14, H15, H16, H17 and H18": "1 C at 1.08 to 1.09 Å", "Mo": "4 O (2 at 1.71 and 2 at 1.95 Å, the nearest two 107° apart) and 2 N at 2.32 and 2.34 Å [MoO₄N₂ octahedron, uneven bonds, angles 72 to 107°; 2 more N at 3.08 to 3.09 Å]", "C1, C5, C9 and C11": "1 H at 1.08 Å, 1 N at 1.33 to 1.34 Å and 1 C at 1.39 to 1.40 Å (N–C–C 107 to 110°)", "C2, C4, C7 and C8": "3 H at 1.09 Å and 1 C at 1.51 to 1.52 Å", "C3 and C10": "1 O at 1.40 Å, 1 N at 1.48 to 1.49 Å and 2 C at 1.51 to 1.52 Å", "C6 and C12": "1 H at 1.08 Å and 2 C at 1.39 to 1.40 Å (C–C–C 105°)", "O1 and O3": "1 C at 1.40 Å and 1 Mo at 1.95 Å (C–O–Mo 126°)", "O2 and O4": "1 Mo at 1.71 Å"}, "lowest_mixture_of_other_formulas": [{"formula": "(NH4)2MoO4", "space_group": "P2_1/c", "share_of_atoms": 0.385, "formation_energy_eV_per_atom": -1.036, "structure_is_from": "the Materials Project"}, {"formula": "C", "share_of_atoms": 0.282}, {"formula": "NH3", "space_group": "P2_13", "share_of_atoms": 0.205, "formation_energy_eV_per_atom": -0.365, "structure_is_from": "the Materials Project"}, {"formula": "CH4", "space_group": "I-43m", "share_of_atoms": 0.128, "formation_energy_eV_per_atom": -0.258, "structure_is_from": "the Materials Project"}], "energy_above_that_mixture_meV_per_atom": 192}, "structure": {"cell": {"a": 14.041, "b": 7.426, "c": 14.165, "beta": 99.35}, "sites": [["N", "4a", 0, 0.0359, 0], ["N", "4a", 0.0292, 0.0609, 0.9152], ["N", "4a", 0.2829, 0.2673, 0.5237], ["N", "4a", 0.3537, 0.2025, 0.4803], ["H", "4a", 0.022, 0.0829, 0.2845], ["H", "4a", 0.0982, 0.1925, 0.7573], ["H", "4a", 0.1045, 0.4176, 0.7982], ["H", "4a", 0.1392, 0.3612, 0.4823], ["H", "4a", 0.1779, 0.2803, 0.3021], ["H", "4a", 0.2005, 0.1554, 0.0195], ["H", "4a", 0.1773, 0.4302, 0.6481], ["H", "4a", 0.2195, 0.0868, 0.9039], ["H", "4a", 0.1991, 0.0786, 0.6491], ["H", "4a", 0.2319, 0.3174, 0.9373], ["H", "4a", 0.2759, 0.4337, 0.1275], ["H", "4a", 0.2781, 0.4586, 0.7397], ["H", "4a", 0.2878, 0.1206, 0.7511], ["H", "4a", 0.3181, -0.0053, 0.6533], ["H", "4a", 0.3648, 0.1599, 0.3366], ["H", "4a", 0.4248, 0.3268, 0.0546], ["H", "4a", 0.4273, 0.1702, 0.8796], ["H", "4a", 0.492, 0.194, 0.2754], ["Mo", "4a", 0.0004, 0.3085, 0.083], ["C", "4a", 0.0041, 0.0783, 0.3556], ["C", "4a", 0.0685, 0.2888, 0.8029], ["C", "4a", 0.0851, 0.2278, 0.9064], ["C", "4a", 0.1915, 0.194, 0.9443], ["C", "4a", 0.2035, 0.3071, 0.4603], ["C", "4a", 0.2247, 0.2678, 0.3702], ["C", "4a", 0.2556, 0.4448, 0.6626], ["C", "4a", 0.2754, 0.1071, 0.6734], ["C", "4a", 0.3195, 0.2041, 0.3867], ["C", "4a", 0.3057, 0.2813, 0.6296], ["C", "4a", 0.4547, 0.3774, -0.0057], ["C", "4a", 0.4557, 0.2994, 0.9047], ["O", "4a", 0.049, 0.3558, 0.9637], ["O", "4a", 0.0988, 0.2325, 0.1605], ["O", "4a", 0.4056, 0.3039, 0.6505], ["O", "4a", 0.487, 0.0314, 0.1075]], "relaxed_in": "r²SCAN+rVV10", "before_relaxation": {"source": "a measured one from the Crystallography Open Database", "space_group": "Cc", "cell": {"a": 14.381, "b": 7.697, "c": 14.287, "beta": 100.8}, "sites": [["N", "4a", 0, 0.0341, 0], ["N", "4a", 0.0253, 0.0517, 0.9145], ["N", "4a", 0.2868, 0.2827, 0.5244], ["N", "4a", 0.3526, 0.2159, 0.4786], ["H", "4a", 0.0156, 0.1105, 0.2979], ["H", "4a", 0.0785, 0.1771, 0.7582], ["H", "4a", 0.0854, 0.3776, 0.7883], ["H", "4a", 0.1505, 0.3771, 0.4791], ["H", "4a", 0.1781, 0.2959, 0.3125], ["H", "4a", 0.194, 0.148, 0.0028], ["H", "4a", 0.2016, 0.4407, 0.6525], ["H", "4a", 0.2059, 0.0976, 0.897], ["H", "4a", 0.2148, 0.1144, 0.6575], ["H", "4a", 0.2166, 0.2957, 0.9314], ["H", "4a", 0.2891, 0.446, 0.1325], ["H", "4a", 0.2936, 0.4637, 0.7341], ["H", "4a", 0.3064, 0.1236, 0.7406], ["H", "4a", 0.3116, 0.0251, 0.6431], ["H", "4a", 0.3446, 0.1786, 0.3347], ["H", "4a", 0.4355, 0.3287, 0.0535], ["H", "4a", 0.439, 0.1793, 0.896], ["H", "4a", 0.4861, 0.2219, 0.2761], ["Mo", "4a", 0.0003, 0.301, 0.077], ["C", "4a", 0.0039, 0.0908, 0.3624], ["C", "4a", 0.0548, 0.2664, 0.7966], ["C", "4a", 0.0771, 0.2141, 0.9011], ["C", "4a", 0.1828, 0.1864, 0.9362], ["C", "4a", 0.2078, 0.3254, 0.4632], ["C", "4a", 0.2227, 0.2827, 0.373], ["C", "4a", 0.2707, 0.4514, 0.6654], ["C", "4a", 0.284, 0.1239, 0.6715], ["C", "4a", 0.3132, 0.218, 0.3861], ["C", "4a", 0.3137, 0.2913, 0.63], ["C", "4a", 0.4612, 0.3781, 0.0005], ["C", "4a", 0.4628, 0.2958, 0.915], ["O", "4a", 0.0433, 0.3407, 0.9572], ["O", "4a", 0.0999, 0.2389, 0.1544], ["O", "4a", 0.4133, 0.3088, 0.6486], ["O", "4a", 0.4864, 0.0143, 0.0984]]}}, "measured": ["Measured at 294 K: a = 14.381 Å, b = 7.697 Å, c = 14.287 Å and β = 100.80° (Ehlert et al., Acta Crystallographica C, 1998; COD 2007167). The relaxed volume is 6.2% smaller. In the measured cell, the relaxed fractional coordinates put every atom but H within 0.27 Å of its measured place, and every H within 0.43 Å. A measured place of H is often rough, above all where it was found with X-rays, which hardly see H and put it too near the atom that it is bonded to."], "notes_on_the_results": {"notes": ["DFT reaches this structure both by itself and after a learned potential has taken the relaxation's first steps. No distortion of lower symmetry was looked for, except any that an order of spins or orbitals brings, so the crystal may be unstable against one.", "Its volume ends 6% smaller than in the measured structure from which it began. The calculation leaves out thermal and zero-point expansion.", "The strongest bonds, judged by their lengths, form separate MoC₁₂O₄N₄H₁₈ groups, and the shortest contact between those is H–O at 2.16 Å. Between atoms other than H it is C–O at 3.02 Å.", "No moments survive from a start with parallel spins.", "The band gap is direct, at the zone-boundary point k = (0.5, 0.5, 0). The conduction bands are as low at the zone-boundary point k = (0.5, 0.5, −0.5), to within 0.01 eV. Here k is in the reciprocal axes of the conventional cell."]}, "run_times": {"relaxation_and_ground_state": ["The learned potential PET-MAD, first guess at the structure, which DFT may not use (78 atoms): 51 s on 4 vCPUs (AMD EPYC).", "r²SCAN+rVV10 single point, 2 runs (78 atoms, 15 k-points, spin-polarised): 37 to 45 s each on 16 vCPUs (Intel Xeon).", "r²SCAN+rVV10 relaxation, 3 runs (78 atoms): from 59 s to 84 s (both of those: 15 k-points, 12 steps) on 16 vCPUs (Intel Xeon), summing to 3.4 min.", "r²SCAN+rVV10 single point with band energies, 2 runs (78 atoms, 18 k-points): 44 s (bands at 44 k-points) and 1.9 min (bands at 50 k-points) on 16 vCPUs (Intel Xeon).", "Together these used 2.0 vCPU-hours."]}}